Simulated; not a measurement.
{"formula": "KPtCl6", "space_group": "C2/c", "property": "orbital make-up of the electronic states", "method": {"name": "r²SCAN+rVV10, with Löwdin's projections of the states", "program": "our DFT code", "known_error": "In our tests on 61 crystals, our DFT code and VASP agreed within 0.05 eV on a centre and 1 point on a share nine times in ten, but another choice of orbitals often changes a share by 10 to 60% of itself, and typically moves a centre by 0.1 eV, or by 0.3 for an early metal's d and 0.7 for a metal's p."}, "notes": ["Our DFT code projects the states on free atoms' orbitals, made orthogonal by Löwdin's method, and our own script averages over energy, so counts and shares are approximate.", "A shell's centre is the mean energy of the middle 80% of its filled states, over all its element's atoms, and its marks are the means around their 10% and 90% points. Its count includes its share of the bonds, so a formally empty shell has one too.", "Energies are from the Fermi level, and states are counted down to −12 eV, or −17 for K 3p and Cl 3p. A shell may have gaps between its marks, so its centre is a mean and needn't be a level. Weight in a distant band can pull a mark far out, and the centre too.", "Densities of states are of both spins, and are converged to about 5%, except beside narrow peaks and in dips. Those at the Fermi level are averaged over about 0.1 eV, so beside a steep edge they take in its tail.", "The empty d shell of K isn't projected on, though those of Ca, Sr and Ba are. So the other atoms' figures take in part of that weight, and can read up to about a fifth higher than they would beside one of those three.", "The rest of the states lies in shells that aren't named, such as most elements' outer s, or in no orbital, as between the atoms. Most metals' empty p shells aren't projected on, so their neighbours' counts and shares take in part of that weight.", "These states are calculated without spin–orbit coupling, which would split Pt 5d.", "The remaining notes are on the crystal's structure and ground state.", "Without a U, r²SCAN+rVV10 can turn an insulating oxide or halide with moments into a metal.", "r²SCAN+rVV10 can give a metal moments that are too large, or that the real one lacks, and can choose the wrong order."], "caution": "The crystal's structure or ground state is in some doubt; see the notes after the results.", "structure": {"cell": {"a": 11.043, "b": 5.985, "c": 11.705, "beta": 101}, "sites": [["K", "4e", 0, 0.0762, 0.25], ["Pt", "4c", 0.25, 0.25, 0], ["Cl", "8f", 0.0704, 0.4011, 0.8926], ["Cl", "8f", 0.1441, 0.0732, 0.5268], ["Cl", "8f", 0.2069, 0.4003, 0.1711]], "relaxed_in": "r²SCAN+rVV10", "starting_structure": "a calculated one from the Alexandria database"}, "values": {"filled_shells": {"K 3p": {"electrons_per_atom": 6.0, "centre_eV": -11.55, "lower_mark_eV": -11.6, "upper_mark_eV": -11.5}, "Pt 5d": {"electrons_per_atom": 7.9, "centre_eV": -3.9, "lower_mark_eV": -5.3, "upper_mark_eV": -0.6}, "Cl 3p": {"electrons_per_atom": 5.3, "centre_eV": -1.91, "lower_mark_eV": -4.8, "upper_mark_eV": -0.4}}, "states_at_the_fermi_level_per_eV_per_atom": 0.54, "mean_states_per_eV_per_atom_in_ranges_from_the_fermi_level": {"−1.5 to 0 eV": 1.45, "−0.3 to 0 eV": 0.99, "0 to 0.3 eV": 0.37, "0 to 1.5 eV": 0.083}, "shares_at_the_fermi_level_percent": {"Cl 3p": 81, "Pt 5d": 18, "the rest": 1}, "states_at_the_fermi_level_per_eV_per_atom_of_its_element": {"Pt 5d": 0.77, "Cl 3p": 0.59}}, "ground_state": {"method": "r²SCAN+rVV10", "program": "our DFT code", "energy_above_hull_meV_per_atom": 64, "magnetic_order": "ferromagnetic", "kind_of_order_is_decided_in_this_method": false}, "notes_on_the_results": {"notes": ["Within 1.5 eV of the Fermi level the density of states, per eV and atom and averaged over about 0.1 eV, is highest (1.96) at −0.60 eV. It stays above half of that from −1.93 to −0.12 eV, which reaches beyond those 1.5 eV. Within 1.5 eV of the Fermi level it is lowest (0.000) at +1.30 eV.", "The remaining notes are on the crystal's structure and ground state.", "The magnetic order is undecided, since a rougher run with opposed spins, which are slight within the atomic spheres, ended near or below parallel spins and wasn't followed up."]}, "run_times": {"this_property": ["Our DFT code, r²SCAN+rVV10 single point with density of states (16 atoms, 147 k-points, 1,014-point k-mesh for the density of states, spin-polarised): 3.1 min on 16 vCPUs (Intel Xeon)."]}}